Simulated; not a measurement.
{"formula": "PaCl3", "space_group": "Cmcm", "property": "lattice thermal conductivity", "of": {"temperature_K": 300}, "method": {"name": "the phonons' Boltzmann equation by relaxation times, with three-phonon and isotope scattering but none by spins, and wave-like tunnelling between branches, on forces from r²SCAN+rVV10", "program": "The DFT code and phono3py 4.13, with our own scripts for the force constants", "known_error": "In our tests near 300 K, some in PBEsol, crystals that were too anharmonic for this method or had imaginary modes came out at 0.3 to 4 times the measured value."}, "notes": ["The forces are those of the antiferromagnetic state that was calculated, at 0 K. Heat that the spins carry is left out, and so is their scattering of phonons. That scattering would lower the lattice's part, above all where the spins are disordered. In our test at 300 K, MnF₂, MnO and MnTe, and NiO and Fe₂O₃ with a U, came out at 0.7 to 1.4 times their measured conductivities, but Cr₂O₃ at 3.4 times.", "An element's sites are numbered in the order in which the structure lists them.", "Pa is taken as one isotope, and the defects that radioactive decay leaves in a real crystal, which lower its conductivity, are left out.", "Wavevectors q are in the reciprocal axes of the conventional cell. After ≡ comes the shortest equivalent one.", "The vibrations are calculated without spin–orbit coupling, which can shift them with such heavy atoms.", "The remaining notes are on the crystal's structure and ground state.", "Few compounds of Pa have been made, so a missing competing phase is likelier than usual.", "A partly filled 5f shell has several states in r²SCAN, and a calculation can end in one that is up to 0.1 eV per atom above the lowest, with another gap and another ranking of the magnetic orders.", "r²SCAN puts the filled 5f levels of protactinium too high and the empty ones too low, so the real gap may be much wider than r²SCAN's, as it was by 1.5 to 2 eV in our tests of three dioxides.", "The ground state's two gaps alone don't show whether spin–orbit coupling has inverted the bands.", "r²SCAN+rVV10 can choose the wrong magnetic order, or give one to a crystal that really has none."], "caution": "Some of these results are doubtful; see the notes after them.", "values": {"conductivity_W_per_m_K": null}, "structure": {"cell": {"a": 8.827, "b": 14.171, "c": 3.714}, "sites": [["Pa", "4c", 0, 0.2417, 0.25], ["Cl", "4c", 0, 0.8995, 0.25], ["Cl", "8g", 0.1868, 0.6556, 0.25]], "relaxed_in": "r²SCAN+rVV10", "starting_structure": "a calculated one from the Alexandria database"}, "ground_state": {"method": "r²SCAN+rVV10", "program": "dft", "energy_above_hull_meV_per_atom": 34, "magnetic_order": "antiferromagnetic"}, "notes_on_the_results": {"notes": ["The conductivity isn't settled, since the fitted force constants give imaginary phonons, among them one of 12i cm⁻¹ at the zone-boundary point q = (1, 0, 0) ≡ (0, 1, 0) (in the Brillouin zone of Cmcm), moving the atoms mostly along a, with 67% of its kinetic energy on Pa and 33% on Cl (21% on Cl2 and 12% on Cl1), so the crystal may be unstable at 0 K in this method, though the error from the fit or the k-points can be as large in a soft mode.", "With the imaginary modes simply left out, phono3py gives 2.3 W/(m K) at 300 K, as a mean over directions, with principal values from 0.38 to 4.6. That is by relaxation times and tunnelling, and without four-phonon scattering. It may be far off, and counts as no value. In our test in DFT, five real crystals with modes of up to 110i cm⁻¹ came out at 0.3 to 1.9 times their measured conductivities.", "Its harmonic spectrum, by frozen waves, isn't settled, since in the runs for the forces the crystal didn't keep the energy or the gap with which it relaxed. So its stability isn't known, and the same may have spoilt the numbers here.", "The remaining notes are on the crystal's structure and ground state.", "The crystal lies 34 meV per atom above another structure of this formula, one built by analogy with a form of CeCl₃, in space group P6_3/m.", "The ground state's moments on protactinium are the spins alone, without the orbital moments that spin–orbit coupling brings. The real moments on protactinium, and their order, may be quite different, or they may vanish."]}, "run_times": {"this_property": ["Drawing of randomly displaced supercells: 2 s on 4 vCPUs (AMD EPYC).", "r²SCAN+rVV10 single point, 72 runs (spin-polarised): from 69 s (48 atoms, 5 k-points) to 10 min (80 atoms, 2×2×2 k-mesh) on 16 vCPUs (Intel Xeon), summing to 4.1 h.", "PBEsol+U single point, 4 runs (16 atoms, spin-polarised): from 27 s (12 k-points, light settings) to 2.2 min (20 k-points) on 4 vCPUs (Intel Xeon), summing to 4.4 min.", "PBEsol+U search for the lowest filling of the orbitals, 2 runs (16 atoms, 6 k-points, spin-polarised, light settings): 27 s each on 4 vCPUs (Intel Xeon).", "PBEsol+U relaxation, 3 runs (16 atoms, spin-polarised): from 23 s (20 k-points, 2 steps) to 9.0 min (84 k-points, 15 steps) on 16 vCPUs (Intel Xeon), summing to 10 min.", "PBEsol+U single point with band energies, 2 runs (16 atoms, 80 k-points, spin-polarised): 29 s (bands at 44 k-points) and 29 s (bands at 4 k-points) on 16 vCPUs (Intel Xeon).", "PBEsol+U DFPT permittivity and Born charges with their ground state (16 atoms, 42 k-points, 192-point k-mesh for the field's response in a reduced basis, spin-polarised): 12 min on 32 vCPUs (Intel Xeon).", "phono3py, harmonic phonons, after a fit of force constants to given forces (8 atoms, 1,330 q-points): 38 s on 16 vCPUs (AMD EPYC).", "phono3py, phonon Boltzmann transport by relaxation times with three-phonon scattering, after a fit of force constants to given forces (8 atoms, 1,330 q-points): 3.1 min on 16 vCPUs (AMD EPYC).", "Together these used 77 vCPU-hours."]}}